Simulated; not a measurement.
{"formula": "Rb4U3SnO12", "space_group": "Im-3m", "property": "relaxed structure and formation energy", "method": {"name": "r²SCAN", "program": "dft", "known_error": "On compounds of Pa to Cm in our tests, with or without rVV10, it missed over 50 measured formation enthalpies by 0.07 to 0.08 eV per atom and 147 volumes by 2.2% on average. Its competing phases and elements may have used any of our builds. Put on one zero, their energies agreed within 0.13 meV per atom in nine of ten, but about one magnetic run in fifty ended in another state."}, "notes": ["A learned potential took the relaxation's first steps, and DFT finished it. No distortion of lower symmetry was looked for, except any that an order of spins or orbitals brings, so the crystal may be unstable against one.", "The values with spin–orbit coupling rest on a further run, with no atom moved. All the others leave it out. With Pa to Cm we haven't tested the coupling's effect on the formation energy against measurement, and it can differ much between functionals and between programs.", "The hull is built from a list of measured and predicted phases of these elements, in the same method. Most of those were relaxed by a learned potential and then loosely by DFT, which in a few left the potential's cell as it was.", "In our tests the cohesive energies of Th to Cm missed by up to 1 eV per atom.", "A label such as O1 counts that element's sites, in the structure's order.", "The formation energy is relative to bcc Rb, α-U, grey Sn and O₂ molecules.", "Our list of phases has no other structure of this formula, so none was compared.", "Uranium has no stable isotope, so this crystal is radioactive.", "Where empty 5f levels set the gap, that in r²SCAN can be far narrower than a hybrid functional's, and we haven't tested it against measurement.", "With spin–orbit coupling a gap in r²SCAN is usually too narrow, so it needn't be nearer the real one than the gap without."], "caution": "Some of these results are doubtful; see the notes after them.", "values": {"formation_energy_eV_per_atom": -2.787, "energy_above_hull_meV_per_atom": 79, "cohesive_energy_eV_per_atom": 5.62, "band_gap_eV": 1.18, "density_g_per_cm3": 6.81, "volume_Å3_per_atom": 16.67, "magnetic_order": "none", "formation_energy_with_spin_orbit_eV_per_atom": -2.817, "band_gap_with_spin_orbit_eV": 1.0, "dimensions_of_bonding": 3, "is_polar": false, "nearest_neighbours_Å": {"U–O": 1.94, "Sn–O": 2.42, "Rb–O": 3.09}, "neighbours": {"Rb": "12 O (6 at 3.09 and 6 at 3.10 Å) [RbO₁₂ cuboctahedron]", "U": "6 O (2 at 1.94 and 4 at 2.18 Å, the nearest two 180° apart) [UO₆ octahedron, uneven bonds]", "Sn": "6 O at 2.42 Å [SnO₆ octahedron]", "O1": "2 U at 2.18 Å (180° apart) and 4 Rb at 3.09 Å", "O2": "1 U at 1.94 Å, 1 Sn at 2.42 Å and 4 Rb at 3.10 Å"}, "shortest_distances_of_other_pairs_Å": {"Rb–U": 3.78, "Rb–Sn": 3.78}, "lowest_mixture_of_other_formulas": [{"formula": "RbUO3", "space_group": "Pm-3m", "share_of_atoms": 0.5, "formation_energy_eV_per_atom": -3.181, "structure_is_from": "the Materials Project"}, {"formula": "Rb2UO4", "space_group": "I4/mmm", "share_of_atoms": 0.35, "formation_energy_eV_per_atom": -2.842, "structure_is_from": "the Materials Project"}, {"formula": "SnO2", "space_group": "P4_2/mnm", "share_of_atoms": 0.15, "formation_energy_eV_per_atom": -1.869, "structure_is_from": "the Materials Project"}], "energy_above_that_mixture_meV_per_atom": 79}, "structure": {"cell": {"a": 8.737}, "sites": [["Rb", "8c", 0.25, 0.25, 0.25], ["U", "6b", 0, 0.5, 0.5], ["Sn", "2a", 0, 0, 0], ["O", "12d", 0.25, 0, 0.5], ["O", "12e", 0.2774, 0, 0]], "relaxed_in": "r²SCAN", "before_relaxation": {"source": "a calculated one from the Alexandria database", "space_group": "Im-3m", "cell": {"a": 8.816}, "sites": [["Rb", "8c", 0.25, 0.25, 0.25], ["U", "6b", 0, 0.5, 0.5], ["Sn", "2a", 0, 0, 0], ["O", "12d", 0.25, 0, 0.5], ["O", "12e", 0.2776, 0, 0]]}}, "notes_on_the_results": {"notes": ["Through its 6 O, U shares corners with 4 U (U–O–U 180°) and 2 Sn. Through its 6 O, Sn shares corners with 6 U. That count leaves out Rb.", "No moments survive from a start with parallel spins.", "Whether the band gap is direct is left open, since the calculated cell is nearly 4 copies of a smaller one, whose bands it folds together."]}, "run_times": {"relaxation_and_ground_state": ["The learned potential PET-OMat, first guess at the structure, which DFT may not use (20 atoms): 12 s on 4 vCPUs (AMD EPYC).", "r²SCAN single point, 3 runs (20 atoms): from 11 s (5×5×5 k-mesh) to 14 s (3×3×3 k-mesh) on 4 vCPUs, summing to 39 s.", "r²SCAN relaxation (20 atoms, 3×3×3 k-mesh, 4 steps): 28 s on 4 vCPUs (Intel Xeon).", "r²SCAN single point with band energies, 2 runs (20 atoms, 3×3×3 k-mesh): 13 s (bands at 2 k-points) and 25 s (bands at 20 k-points) on 4 vCPUs (Intel Xeon).", "r²SCAN+SOC single point with band energies, 2 runs (20 atoms, 3×3×3 k-mesh): 8 s (bands at 6 k-points) and 17 s (with a search for the band edges over many further k-points) on 16 vCPUs.", "Together these used 14 vCPU-minutes."]}}